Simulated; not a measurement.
{"formula": "CsAuBr2F", "space_group": "I4/mmm", "property": "effective masses", "method": {"name": "r²SCAN+rVV10 without spin–orbit coupling or phonons, as the bare bands' conductivity masses, averaged over each edge's carriers at 300 K", "program": "The DFT code and BoltzTraP2 26.3.1", "known_error": "We have no test on the edges of a gap that may lie between d levels, whose masses depend strongly on the functional."}, "notes": ["A carrier's mass is the harmonic mean over directions.", "The distance to the next band is the least at one k-point, among the states within 0.1 eV of the edge.", "Spin–orbit coupling on its heavy atoms can change the masses markedly.", "Values are capped at 50 mₑ. A heavier mass is only rough, and the interpolation's noise can make it far too light.", "Coordinates of k are in the reciprocal axes of the conventional cell.", "The remaining notes are on the crystal's structure and ground state.", "The ground state's two gaps alone don't show whether spin–orbit coupling has inverted the bands."], "caution": "Some of these results are doubtful; see the notes after them.", "values": {"electron_mass_mₑ": 0.088, "electron_masses_by_direction_mₑ": {"in the ab plane": 0.059, "along c": "over 50"}, "electron_density_of_states_mass_mₑ": 1.1, "effective_density_of_conduction_states_at_300_K_per_cm3": 3e+19, "conduction_bottom_at": "zone-boundary point k = (0.5, 0, 0.5)", "distance_to_the_next_conduction_band_eV": 2.94, "hole_mass_mₑ": 0.099, "hole_masses_by_direction_mₑ": {"in the ab plane": 0.067, "along c": 3.6}, "hole_density_of_states_mass_mₑ": 0.8, "effective_density_of_valence_states_at_300_K_per_cm3": 1.8e+19, "valence_top_at": "near k = (0.45, 0, 0)", "distance_to_the_next_valence_band_eV": 1.01}, "structure": {"cell": {"a": 7.625, "c": 9.925}, "sites": [["Cs", "4d", 0, 0.5, 0.25], ["Au", "2a", 0, 0, 0], ["Au", "2b", 0, 0, 0.5], ["Br", "8h", 0.2319, 0.2319, 0], ["F", "4e", 0, 0, 0.2991]], "relaxed_in": "r²SCAN+rVV10", "starting_structure": "a calculated one from the Open Quantum Materials Database"}, "ground_state": {"method": "r²SCAN+rVV10", "program": "dft", "energy_above_hull_meV_per_atom": 61, "magnetic_order": "none"}, "notes_on_the_results": {"notes": ["Electrons, whose edge lies at the zone-boundary point k = (0.5, 0, 0.5): 0.059 mₑ in the ab plane and over 410 along c, with a harmonic mean of 0.088. Their density-of-states mass, with all bands and valleys, is 1.13 mₑ. At the edge's own wavevector, the next band lies 3.43 eV higher. Among the states within 0.1 eV of the edge, that vertical distance falls to about 2.94 eV.", "Spin–orbit coupling may invert these bands, which would make these masses false.", "The gap of these bands, 0.19 eV, is well under HSE06's with spin–orbit coupling, 0.39, so a light band's mass is probably too light.", "The remaining notes are on the crystal's structure and ground state.", "In r²SCAN+rVV10, a gap as narrow as this crystal's is often half the real one, or less."]}, "run_times": {"this_property": ["r²SCAN+rVV10 single point with band energies, 2 runs (10 atoms, 72 k-points): 4 s (bands at 2 k-points) and 20 s (bands at 27 k-points) on 4 vCPUs.", "r²SCAN+rVV10 single point with band energies, 5 runs (10 atoms, 72 k-points): from 12 s (bands at 252 k-points) to 39 s (bands at 320 k-points) on 16 vCPUs, summing to 2.1 min.", "BoltzTraP2, band interpolation and Boltzmann transport (10 atoms, 2 bands, 612 irreducible k-points): 8 s on 4 vCPUs (AMD EPYC).", "Together these used 36 vCPU-minutes."]}}